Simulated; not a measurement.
{"material": "amorphous Si₅₀Ca₃₉Mg₁₁ oxide", "family": "silicate glasses and oxynitrides", "design": {"base": "Si", "second": "Mg", "second_percent": 11, "third": "Ca", "third_percent": 39, "fourth": null, "fourth_percent": 0, "nitrogen": 0}, "nominal_atomic_percent": {"Ca": 15.6, "Mg": 4.4, "O": 60.0, "Si": 20.0}, "method": "One cell of this glass, which learned potentials quenched from the melt and DFT then relaxed. One cell's values scatter about the glass's. Springs kept the hot anions from pairing. So fast a quench leaves more disorder than a real glass has, and the composition may really crystallise or unmix. VASP then calculated the cells in r²SCAN+rVV10 at one k-point, without spin. A cell counts as relaxed if no force is over 0.15 eV/Å. A learned potential proposes how the ions follow a strain or a field, and directions in which it slides are pinned. That can leave one cell's modulus a fifth too high. The moduli are Voigt's averages, an upper bound. Neighbours are counted within 1.32 times the cation's usual distance to its three nearest anions, and their means are over the cations. The mean bond length averages each kind of bond's median. The formation energy is from the elements' crystals and molecules, whose runs had their own cutoff and k-meshes, with no correction. The electrons' responses are plain r²SCAN's. The spectrum is of independent electrons on a finer mesh, with the empty bands raised by HSE06's shift. Tauc's line is fitted where α is 30,000 to 200,000 per cm, and no gap is given where it ends well below the cells' lowest transitions. The index is at 633 nm, from ε∞ in a finite field, with that spectrum's dispersion.", "check_against_measurements": {"summary": "Against measurements on dense films and bulk glasses of oxides and oxynitrides, this method's mean error, and its root-mean-square error in a change, were: density 1% low and 5% (45 cases); Young's modulus 18% low and 21% (29 cases); index 1% high and 3% (34 cases); dielectric constant κ 3% low and 37% (76 cases); Tauc gap 13% low and 23% (31 cases, and 1 with no value). Over amorphous materials of all sorts, they were 1% high and 2% for 50 bond lengths, and 1% high and 13% for 53 coordination numbers. No formation energy or thermal conductivity was compared.", "properties": {"density": {"bar": "met", "least_change_taken_as_resolved": "12%"}, "Young's modulus": {"bar": "missed, with an error in a change of 21% (23% among films), against a bar of 11% and 64% for predicting no change", "least_change_taken_as_resolved": "26%"}, "refractive index": {"bar": "missed, with an error in a change of 4.1% among films, against a bar of 3.5% and 19% for predicting no change", "least_change_taken_as_resolved": "7%"}, "dielectric constant κ": {"bar": "missed, with an error in a change of 37% (45% among films), against a bar of 15% and 90% for predicting no change", "least_change_taken_as_resolved": "45%"}, "Tauc gap": {"bar": "missed, with an error in a change of 23%, against a bar of 9% and 39% for predicting no change", "least_change_taken_as_resolved": "26%"}, "mean bond length": {"bar": "missed, with an error in a change of 2.7% among films, against a bar of 2% and 22% for predicting no change", "least_change_taken_as_resolved": "4%"}, "mean coordination number": {"bar": "missed, with an error in a change of 13% (15% among films), against a bar of 10% and 69% for predicting no change", "least_change_taken_as_resolved": "17%"}}}, "atoms_in_the_cell": {"Ca": 16, "Mg": 4, "O": 60, "Si": 20}, "density_g_per_cm3": 2.818, "youngs_modulus_gpa": 81.456, "mean_coordination": 5.125, "mean_bond_length_angstrom": 2.081, "formation_energy_ev_per_atom": -3.198, "bulk_modulus_gpa": 65.424, "shear_modulus_gpa": 31.511, "failures": [], "structure_from_the_learned_potential": {"cubic_cell_side_angstrom": 11.042, "positions_angstrom": {"Ca": [[3.283, 1.958, 4.99], [0.184, 1.179, 1.579], [6.347, 6.067, 1.345], [7.578, 2.211, 6.273], [9.867, 7.169, 9.494], [7.442, 6.033, 5.654], [9.615, 2.643, 9.301], [10.508, 0.648, 5.847], [2.362, 8.222, 8.96], [4.273, 0.212, 10.361], [6.825, 9.702, 5.421], [7.561, 9.678, 0.611], [8.199, 3.491, 2.997], [3.891, 6.354, 3.961], [3.426, 3.0, 1.806], [1.075, 8.253, 1.292]], "Mg": [[6.234, 8.055, 9.012], [5.786, 0.739, 2.497], [5.209, 4.169, 6.962], [9.933, 4.333, 0.607]], "O": [[7.75, 6.74, 8.623], [2.604, 1.698, 0.067], [4.167, 4.185, 8.962], [9.834, 7.956, 2.441], [1.688, 6.239, 5.697], [9.301, 0.032, 1.845], [6.475, 8.075, 6.836], [6.708, 9.965, 9.231], [1.947, 5.166, 8.095], [0.363, 10.457, 7.801], [8.702, 4.117, 5.258], [2.978, 8.031, 0.091], [2.94, 9.779, 3.906], [7.12, 10.516, 3.196], [8.376, 7.638, 0.322], [5.12, 5.912, 6.154], [4.323, 8.171, 5.405], [10.681, 4.987, 6.806], [10.298, 3.241, 2.355], [1.624, 10.5, 1.823], [9.268, 10.356, 9.32], [4.695, 7.355, 2.163], [0.292, 3.112, 10.837], [7.665, 1.349, 9.319], [2.813, 10.768, 8.733], [6.411, 5.107, 10.134], [3.412, 3.371, 6.73], [0.413, 5.134, 3.681], [9.569, 9.914, 4.25], [1.846, 7.229, 3.232], [8.744, 1.299, 4.275], [0.277, 0.81, 10.014], [4.468, 4.607, 0.631], [8.611, 5.48, 1.802], [9.73, 2.492, 7.078], [6.407, 0.629, 0.587], [10.69, 6.359, 0.536], [6.378, 5.1, 3.631], [8.204, 2.76, 0.387], [5.616, 2.584, 10.328], [4.712, 10.817, 5.56], [0.488, 7.231, 7.961], [7.095, 4.235, 7.762], [8.027, 7.83, 4.467], [10.659, 7.478, 4.806], [1.855, 2.636, 8.747], [9.054, 4.763, 9.663], [7.992, 0.027, 7.028], [1.613, 2.602, 3.061], [4.378, 7.597, 8.188], [3.933, 4.032, 3.762], [0.344, 9.09, 10.159], [6.024, 2.645, 2.805], [1.744, 0.909, 6.277], [3.836, 0.924, 2.778], [4.21, 9.887, 1.439], [5.772, 3.091, 5.385], [0.033, 2.977, 5.003], [2.483, 9.484, 6.525], [5.668, 8.257, 10.981]], "Si": [[0.915, 5.961, 7.123], [5.098, 4.148, 10.308], [3.63, 9.661, 5.36], [1.372, 2.101, 10.189], [7.853, 10.877, 8.616], [3.072, 10.562, 2.486], [9.475, 8.265, 4.018], [7.037, 1.874, 10.808], [10.91, 10.377, 9.368], [9.347, 6.835, 1.318], [5.518, 3.749, 3.909], [2.789, 3.797, 8.11], [8.668, 11.037, 3.313], [5.015, 7.416, 6.73], [0.883, 6.571, 4.292], [4.354, 8.269, 0.891], [7.624, 5.184, 8.99], [0.38, 3.526, 3.478], [10.042, 3.713, 6.043], [1.968, 10.807, 7.366]]}}, "structure_relaxed_by_dft": {"cubic_cell_side_angstrom": 11.002, "positions_angstrom": {"Ca": [[3.233, 1.971, 4.952], [0.173, 1.182, 1.576], [6.341, 6.062, 1.345], [7.545, 2.211, 6.265], [9.835, 7.144, 9.453], [7.42, 6.006, 5.633], [9.595, 2.623, 9.283], [10.438, 0.635, 5.838], [2.355, 8.177, 8.949], [4.292, 0.182, 10.296], [6.79, 9.67, 5.404], [7.539, 9.641, 0.623], [8.164, 3.479, 2.986], [3.897, 6.329, 3.947], [3.418, 2.997, 1.781], [1.067, 8.221, 1.282]], "Mg": [[6.219, 8.019, 8.983], [5.757, 0.732, 2.491], [5.184, 4.145, 6.933], [9.918, 4.317, 0.612]], "O": [[7.746, 6.712, 8.57], [2.634, 1.676, 0.046], [4.152, 4.163, 8.929], [9.807, 7.936, 2.429], [1.703, 6.215, 5.673], [9.261, 0.03, 1.823], [6.46, 8.045, 6.819], [6.64, 9.946, 9.194], [1.943, 5.176, 8.088], [0.338, 10.411, 7.776], [8.675, 4.105, 5.234], [2.971, 7.989, 0.104], [2.934, 9.731, 3.88], [7.087, 10.461, 3.179], [8.341, 7.6, 0.315], [5.101, 5.883, 6.129], [4.32, 8.145, 5.383], [10.644, 4.984, 6.787], [10.256, 3.223, 2.351], [1.6, 10.465, 1.816], [9.212, 10.299, 9.306], [4.706, 7.344, 2.176], [0.314, 3.091, 10.826], [7.632, 1.352, 9.283], [2.783, 10.724, 8.703], [6.398, 5.104, 10.098], [3.383, 3.367, 6.695], [0.404, 5.121, 3.664], [9.536, 9.887, 4.236], [1.857, 7.2, 3.204], [8.696, 1.308, 4.254], [0.272, 0.798, 9.987], [4.443, 4.627, 0.636], [8.592, 5.457, 1.814], [9.696, 2.483, 7.064], [6.388, 0.623, 0.59], [10.664, 6.33, 0.526], [6.351, 5.092, 3.618], [8.195, 2.754, 0.393], [5.6, 2.591, 10.31], [4.685, 10.793, 5.557], [0.484, 7.244, 7.916], [7.068, 4.199, 7.734], [7.992, 7.8, 4.442], [10.629, 7.453, 4.795], [1.822, 2.633, 8.703], [9.042, 4.739, 9.628], [7.973, 0.025, 6.998], [1.613, 2.586, 3.042], [4.359, 7.562, 8.168], [3.906, 4.019, 3.744], [0.338, 9.042, 10.136], [5.997, 2.643, 2.768], [1.718, 0.887, 6.233], [3.814, 0.932, 2.773], [4.198, 9.862, 1.429], [5.752, 3.074, 5.357], [0.047, 2.962, 4.994], [2.46, 9.427, 6.5], [5.66, 8.222, 10.943]], "Si": [[0.917, 5.961, 7.097], [5.079, 4.152, 10.277], [3.609, 9.627, 5.34], [1.382, 2.079, 10.154], [7.81, 10.837, 8.587], [3.054, 10.531, 2.47], [9.447, 8.239, 4.006], [7.018, 1.874, 10.779], [10.856, 10.329, 9.347], [9.323, 6.807, 1.312], [5.491, 3.737, 3.884], [2.767, 3.794, 8.08], [8.629, 11.001, 3.295], [4.997, 7.387, 6.708], [0.894, 6.551, 4.272], [4.348, 8.243, 0.896], [7.612, 5.156, 8.951], [0.381, 3.512, 3.469], [10.013, 3.703, 6.03], [1.941, 10.753, 7.332]]}}, "run_times": ["melt and quench on the learned potential PET-MAD-S 1.6 (with VASP's single points, to correct its pressure), 6 runs (100 atoms): 6,251 to 7,120 s each on 4 vCPUs (AMD EPYC).", "r²SCAN+rVV10 relaxation in VASP, 6 runs (100 atoms): 255 to 1,038 s each on 16 vCPUs (AMD EPYC, Intel Xeon).", "r²SCAN response to a field in VASP, 4 runs (100 atoms): 1,024 to 2,214 s each on 16 vCPUs (AMD EPYC, Intel Xeon).", "r²SCAN+rVV10 force constants in VASP, 4 runs (100 atoms): 501 to 854 s each on 16 vCPUs (AMD EPYC, Intel Xeon).", "r²SCAN+rVV10 elastic constants in VASP, 6 runs (100 atoms): 884 to 1,350 s each on 16 vCPUs (AMD EPYC, Intel Xeon).", "HSE06 levels in VASP, 4 runs (100 atoms): 162 to 430 s each on 16 vCPUs (AMD EPYC, Intel Xeon).", "r²SCAN optical spectrum in VASP, 4 runs (100 atoms): 575 to 1,032 s each on 16 vCPUs (AMD EPYC, Intel Xeon)."]}